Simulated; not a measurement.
{"formula": "ZnSnN2", "space_group": "I-42d", "property": "lattice thermal conductivity", "of": {"temperature_K": 300}, "method": {"name": "the phonons' Boltzmann equation with three-phonon, four-phonon and isotope scattering, and wave-like tunnelling between branches, on forces from r²SCAN", "program": "The DFT code, phono3py 4.13 and FourPhonon 1.3, with our own scripts for the force constants", "known_error": "In our test of r²SCAN near 300 K on 44 crystals that are bonded in three dimensions, it lay typically 13% above single crystals' measured values and 50% above polycrystals', and one in ten was off by a factor of 2."}, "notes": ["The crystal is taken as perfectly ordered, and any mixing of its elements on one kind of site, as in a solid solution, would usually lower the conductivity, and greatly if their masses differ widely.", "The conductivity is a mean over directions, for the perfect lattice as it is at 0 K, whether or not that survives to this temperature.", "The force constants were fitted to the forces in 140 randomly displaced supercells, with Born charges found by perturbation theory with r²SCAN.", "The strongest bonds set the cubic forces' share, which says little of a loosely held atom.", "The carriers' medians are weighted by the heat that each mode carries, and that of the free path needn't be the product of the other two. These medians follow whichever modes still carry the heat, so more scattering can raise them.", "Branches are counted from the lowest at each wavevector.", "The phonons' mesh has 1,210 wavevectors, and a listed mode's share of the heat is that of all its equivalent wavevectors together. The modes nearest Γ also stand for the longer waves that the mesh misses, so their shares, and those of the lowest frequencies, depend on the mesh.", "Tunnelling between branches is in the conductivity, and is left out of the shares of the heat and of the medians.", "The grains' walls are taken to scatter every phonon. The values by axis within one grain have the bulk crystal's tunnelling.", "Wavevectors q are in the reciprocal axes of the conventional cell.", "The values leave out spin–orbit coupling."], "caution": "The crystal's structure or ground state is in some doubt; see the notes after the results.", "values": {"conductivity_W_per_m_K": 48, "conductivity_by_axis_W_per_m_K": {"a": 46, "b": 46, "c": 52}, "isotopically_pure_conductivity_W_per_m_K": 56, "conductivity_in_100_nm_grains_W_per_m_K": 19, "conductivity_by_axis_within_one_100_nm_grain_W_per_m_K": {"a": 19, "b": 19, "c": 19}, "frequency_below_which_heat_is_carried_in_100_nm_grains_cm-1": {"50%": 113, "90%": 193}, "percent_of_heat_by_the_lowest_three_branches_in_100_nm_grains": 54, "lattice_thermal_diffusivity_mm2_per_s": 21, "isochoric_heat_capacity_MJ_per_m3_K": 2.34, "heat_carriers": {"median_free_path_nm": 180, "median_speed_km_per_s": 3.5, "median_lifetime_ps": 53, "percent_of_heat_capacity_that_carries_half_the_heat": 1.5}, "frequency_below_which_heat_is_carried_cm-1": {"50%": 71, "90%": 168}, "percent_of_heat_by_frequency_cm-1": {"0 to 40": 21, "40 to 60": 20, "60 to 80": 15, "80 to 100": 12, "100 to 120": 6, "120 to 140": 5, "140 to 160": 6, "160 to 180": 6, "180 to 200": 4, "over 200": 3}, "percent_of_heat_by_branch": {"1": 27, "2": 25, "3": 24, "4": 2, "5": 2, "6": 3, "7 to 24": 17}, "modes_that_carry_the_most_heat": [{"branch": 3, "at": "q = (1/11, 0, 1/5)", "equivalent_wavevectors": 8, "frequency_cm-1": 59, "speed_km_per_s": 6.1, "lifetime_ps": 140, "percent_of_heat": 4.6}, {"branch": 3, "at": "q = (1/11, 0, 0)", "equivalent_wavevectors": 4, "frequency_cm-1": 35, "speed_km_per_s": 5.4, "lifetime_ps": 260, "percent_of_heat": 3.6}, {"branch": 2, "at": "q = (1/11, 0, 0)", "equivalent_wavevectors": 4, "frequency_cm-1": 25, "speed_km_per_s": 3.8, "lifetime_ps": 470, "percent_of_heat": 3.1}, {"branch": 1, "at": "q = (1/11, 0, 0)", "equivalent_wavevectors": 4, "frequency_cm-1": 23, "speed_km_per_s": 3.7, "lifetime_ps": 470, "percent_of_heat": 2.9}, {"branch": 3, "at": "q = (1/11, 1/11, 0)", "equivalent_wavevectors": 4, "frequency_cm-1": 55, "speed_km_per_s": 6.0, "lifetime_ps": 150, "percent_of_heat": 2.1}, {"branch": 2, "at": "q = (1/11, 0, 1/5)", "equivalent_wavevectors": 8, "frequency_cm-1": 38, "speed_km_per_s": 3.9, "lifetime_ps": 150, "percent_of_heat": 1.9}, {"branch": 3, "at": "q = (0, 0, 1/5)", "equivalent_wavevectors": 2, "frequency_cm-1": 40, "speed_km_per_s": 5.7, "lifetime_ps": 210, "percent_of_heat": 1.9}, {"branch": 1, "at": "q = (0, 0, 1/5)", "equivalent_wavevectors": 2, "frequency_cm-1": 25, "speed_km_per_s": 3.6, "lifetime_ps": 540, "percent_of_heat": 1.9}], "heat_capacity_weighted_anharmonic_linewidth_percent_of_frequency": 0.41, "cubic_forces_at_classical_thermal_displacements_percent_of_harmonic": 16, "four_phonon_percent_of_heat_carrying_phonons_scattering": 6, "tunnelling_percent_of_conductivity": 1}, "structure": {"cell": {"a": 4.745, "c": 9.575}, "sites": [["Zn", "4a", 0, 0, 0], ["Sn", "4b", 0, 0, 0.5], ["N", "8d", 0.2468, 0.25, 0.125]], "relaxed_in": "r²SCAN", "starting_structure": "a calculated one from the Open Quantum Materials Database"}, "ground_state": {"method": "r²SCAN", "program": "dft", "energy_above_hull_meV_per_atom": 8, "magnetic_order": "none"}, "notes_on_the_results": {"notes": ["The conductivity would be 6% higher without four-phonon scattering, and 1% lower in the relaxation-time approximation.", "Our own correction for the longest sound waves, which phono3py's mesh samples poorly, gives 12% of the conductivity.", "By the fitted force constants, the lowest optical mode at Γ is 142 cm⁻¹, moving the atoms mostly perpendicular to c, with 50% of its kinetic energy on Zn and 44% on Sn; and the lowest mode of the waves that double the cell, at q = (1/2, 1/2, 0), is 89 cm⁻¹, with 75% of its kinetic energy on Sn and 16% on Zn.", "A separate calculation of its harmonic spectrum, by frozen waves, found no imaginary mode at its own wavevectors.", "The remaining notes are on the crystal's structure and ground state.", "The crystal lies 8 meV per atom above another structure of this formula, one from the Materials Project in space group Pna2_1.", "In r²SCAN, a gap as narrow as this crystal's is often half the real one, or less."]}, "run_times": {"this_property": ["Drawing of randomly displaced supercells: 1 s on 4 vCPUs (AMD EPYC).", "r²SCAN single point, 144 runs: from 8 s (24 atoms, 60 k-points) to 42 s (40 atoms, 96 k-points) on 16 vCPUs, summing to 42 min.", "r²SCAN DFPT permittivity and Born charges with their ground state (8 atoms, 400 k-points, further k-points of its own for the field's response): 20 s on 16 vCPUs (AMD EPYC).", "phono3py and FourPhonon, phonon Boltzmann transport with three-phonon scattering and randomly sampled four-phonon processes, after a fit of force constants to given forces (8 atoms, 1,210 three-phonon q-points): 3.1 min on 16 vCPUs (AMD EPYC).", "Together these used 12 vCPU-hours."]}}